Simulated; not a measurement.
{"material": "amorphous Ti₀.₆Ca₀.₄O₁.₁₆N₀.₂₉ on GaN", "family": "amorphous insulators on GaN and silicon carbide", "design": {"channel": "GaN", "host": "Ti", "guest": "Ca", "share": 0.4, "nitrogen": 0.2}, "what": "one cell of amorphous Ti₀.₆Ca₀.₄O₁.₁₆N₀.₂₉", "formula": "Ca18Ti27N14O51", "method": "Quenched from the melt with the learned potential PET-MAD, which also gave the vibrations, and relaxed with its cell in r²SCAN (our DFT code). The gap with vibrations is from one snapshot, so its difference from the gap at rest is noisy. A gap is at Γ. It passes over one filled level for every 20 anions, and up to as many empty ones that are spread over fewer than ten atoms. The optical permittivity is from r²SCAN in VASP.", "check_against_measurements": {"summary": "Barriers for holes were compared with 18 photoemission values from three groups, mostly of simple oxides on GaN. A change of insulator within one group's values was 0.63 eV off, against 1.03 eV for predicting no change, but among the metal oxides alone it was hardly better than predicting no change. Barriers for electrons failed the same check (1.6 eV off, no better than no change), and oxynitrides, the interface's own dipole and the other properties are unchecked.", "properties": {"barrier for holes": {"bar": "missed, with an error in a change of 0.63 eV, where 0.5 was allowed and predicting no change gives 1.03", "least_change_taken_as_resolved": "0.65 eV"}}, "failed": {"barrier for electrons": "an error in a change of 1.63 eV, against a bar of 0.50 and 1.60 for predicting no change"}}, "known_limit": "Against 12 measured cases on GaN and SiC, ten of this method's conduction edges were within about 0.8 eV, as often high as low. MgO's was about 3 eV too low, and that of an oxide of Al and Ti 1.5 eV too high. So a change in the barrier for electrons between insulators was no better than predicting none.", "caveats": ["By our own rule, a cell is partly crystallised if its cations' strongest Bragg peak is over half a perfect crystal's. Glassy ones have 0.15 to 0.4 of it, and some lie between.", "The hybrid's gaps of these glasses can miss those of real films by about 2 eV either way. Silica's is 9.9 eV against a measured 8.9 (Afanas'ev and Stesmans, 2000), and MgO's barriers on GaN are 2.3 eV for holes and 0.1 for electrons, against a measured 1.2 and 2.8 (Supardan and colleagues, 2019)."], "quench_ps": 13.8, "partly_crystallised": false, "density_g_cm3": 3.328, "optical_permittivity_zz": 4.366, "gap_ev": {"r2scan": 2.65, "hse06": 3.63, "dielectric_dependent_pbe0": 4.217, "dielectric_dependent_pbe0_with_vibrations": 4.02}, "cations": {"Ca": {"anions_around": 6.0, "median_bond_angstrom": 2.373}, "Ti": {"anions_around": 4.889, "median_bond_angstrom": 1.912}}, "largest_force_left_ev_angstrom": 0.055, "structure_from_learned_potential": {"lattice_angstrom": [[11.491, 0.0, 0.0], [0.0, 11.491, 0.0], [0.0, 0.0, 11.491]], "sites_fractional": [["O", 0.7212, 0.7206, 0.842], ["Ca", 0.9662, 0.1146, 0.1627], ["O", 0.9184, 0.5098, 0.8726], ["N", 0.1782, 0.9621, 0.1337], ["Ca", 0.878, 0.1214, 0.6793], ["O", 0.7397, 0.7599, 0.0786], ["Ca", 0.0139, 0.6295, 0.1893], ["O", 0.7735, 0.8952, 0.3301], ["O", 0.5753, 0.895, 0.8737], ["Ti", 0.3331, 0.935, 0.0607], ["O", 0.0339, 0.0479, 0.9693], ["Ti", 0.9497, 0.5794, 0.7267], ["O", 0.0523, 0.4889, 0.6375], ["Ti", 0.1456, 0.8819, 0.2727], ["O", 0.212, 0.9839, 0.3803], ["O", 0.2053, 0.2073, 0.0411], ["O", 0.9426, 0.1076, 0.3651], ["Ti", 0.7126, 0.9163, 0.6094], ["Ca", 0.4797, 0.9616, 0.2986], ["O", 0.1043, 0.9293, 0.7709], ["O", 0.6301, 0.4026, 0.6499], ["Ca", 0.7546, 0.1862, 0.3958], ["Ca", 0.4698, 0.4287, 0.7882], ["O", 0.6032, 0.9233, 0.1498], ["Ti", 0.0922, 0.1974, 0.9381], ["O", 0.3085, 0.0065, 0.6435], ["N", 0.9883, 0.9043, 0.2739], ["O", 0.9453, 0.8288, 0.5087], ["Ca", 0.7221, 0.3662, 0.146], ["Ti", 0.46, 0.9511, 0.782], ["O", 0.0248, 0.5043, 0.3469], ["O", 0.402, 0.1874, 0.3847], ["Ti", 0.5818, 0.769, 0.1315], ["N", 0.594, 0.7139, 0.29], ["O", 0.1708, 0.7265, 0.3001], ["Ti", 0.232, 0.4681, 0.9845], ["O", 0.8244, 0.9814, 0.1045], ["Ti", 0.5978, 0.5105, 0.352], ["N", 0.8162, 0.5522, 0.6485], ["Ti", 0.9082, 0.9519, 0.4091], ["O", 0.789, 0.1908, 0.1931], ["Ti", 0.1443, 0.4215, 0.2845], ["Ti", 0.6474, 0.2328, 0.9038], ["N", 0.1228, 0.1945, 0.7759], ["O", 0.162, 0.2678, 0.5492], ["O", 0.1072, 0.2683, 0.3209], ["N", 0.84, 0.9214, 0.72], ["Ti", 0.0976, 0.8973, 0.0032], ["Ti", 0.9853, 0.4271, 0.0098], ["O", 0.2258, 0.7766, 0.5691], ["O", 0.5121, 0.2365, 0.8346], ["O", 0.4169, 0.8015, 0.7525], ["O", 0.9599, 0.2715, 0.0116], ["Ti", 0.6915, 0.0687, 0.1452], ["Ti", 0.0424, 0.1906, 0.4766], ["O", 0.7599, 0.2023, 0.7999], ["O", 0.7763, 0.0301, 0.5189], ["O", 0.1227, 0.3959, 0.8895], ["O", 0.3353, 0.5638, 0.1183], ["O", 0.5396, 0.2836, 0.113], ["N", 0.5029, 0.5473, 0.4725], ["O", 0.3634, 0.348, 0.2307], ["Ti", 0.1574, 0.0604, 0.6936], ["Ca", 0.7479, 0.5871, 0.9806], ["O", 0.6477, 0.102, 0.9993], ["O", 0.6742, 0.7782, 0.5313], ["Ca", 0.254, 0.1518, 0.2452], ["Ti", 0.2781, 0.9137, 0.5128], ["Ca", 0.3625, 0.6569, 0.2975], ["N", 0.1165, 0.4658, 0.1128], ["O", 0.5684, 0.5093, 0.1807], ["O", 0.0181, 0.7245, 0.72], ["O", 0.9126, 0.2649, 0.5334], ["O", 0.3733, 0.0082, 0.906], ["O", 0.2484, 0.4955, 0.38], ["Ca", 0.767, 0.9025, 0.9196], ["Ti", 0.4466, 0.4229, 0.1221], ["Ca", 0.4738, 0.7307, 0.5695], ["Ti", 0.3571, 0.6915, 0.0187], ["O", 0.4048, 0.8582, 0.4442], ["N", 0.5188, 0.6713, 0.9793], ["O", 0.6059, 0.1069, 0.2862], ["Ti", 0.726, 0.7323, 0.3746], ["N", 0.237, 0.8202, 0.9672], ["N", 0.6183, 0.3429, 0.3518], ["O", 0.3937, 0.0605, 0.1468], ["O", 0.2612, 0.5989, 0.9032], ["N", 0.4011, 0.8031, 0.1391], ["Ca", 0.3566, 0.3629, 0.4936], ["Ca", 0.3972, 0.1874, 0.988], ["Ca", 0.8955, 0.4575, 0.4853], ["Ti", 0.1599, 0.3581, 0.6982], ["N", 0.0438, 0.0431, 0.5755], ["O", 0.3763, 0.3926, 0.9741], ["O", 0.7333, 0.5638, 0.4292], ["O", 0.8522, 0.6999, 0.2721], ["N", 0.3003, 0.4067, 0.686], ["O", 0.6853, 0.3887, 0.9382], ["Ca", 0.7895, 0.388, 0.768], ["Ca", 0.2164, 0.7543, 0.7745], ["O", 0.9822, 0.7971, 0.0647], ["O", 0.5548, 0.6146, 0.7126], ["Ca", 0.1282, 0.6285, 0.4773], ["Ti", 0.9806, 0.8751, 0.6623], ["Ti", 0.6495, 0.543, 0.5969], ["Ti", 0.5105, 0.2419, 0.2849], ["Ti", 0.568, 0.7302, 0.8361], ["Ti", 0.859, 0.8377, 0.1808], ["O", 0.5732, 0.9704, 0.6589], ["O", 0.875, 0.4922, 0.1024]]}, "structure_after_r2scan": {"lattice_angstrom": [[11.825, -0.092, 0.129], [-0.092, 11.457, -0.009], [0.129, -0.009, 11.146]], "sites_fractional": [["O", 0.7045, 0.6727, 0.7967], ["Ca", 0.9622, 0.1269, 0.1767], ["O", 0.9327, 0.4804, 0.8594], ["N", 0.1889, 0.9626, 0.16], ["Ca", 0.9387, 0.0778, 0.7955], ["O", 0.7291, 0.7237, 0.0635], ["Ca", 0.9931, 0.6294, 0.1848], ["O", 0.7593, 0.9052, 0.3389], ["O", 0.5974, 0.8825, 0.8079], ["Ti", 0.3411, 0.9348, 0.0723], ["O", 0.053, 0.0441, 0.97], ["Ti", 0.9861, 0.5655, 0.7281], ["O", 0.096, 0.4854, 0.6472], ["Ti", 0.125, 0.8889, 0.2976], ["O", 0.1942, 0.9756, 0.4198], ["O", 0.2373, 0.1954, 0.0418], ["O", 0.8978, 0.1405, 0.373], ["Ti", 0.6926, 0.9317, 0.6531], ["Ca", 0.5054, 0.9449, 0.2963], ["O", 0.0769, 0.9407, 0.7172], ["O", 0.6767, 0.4363, 0.6736], ["Ca", 0.723, 0.1936, 0.442], ["Ca", 0.4879, 0.4151, 0.7687], ["O", 0.6117, 0.9045, 0.1265], ["Ti", 0.1252, 0.1962, 0.9438], ["O", 0.2989, 0.994, 0.6496], ["N", 0.9773, 0.9411, 0.3033], ["O", 0.9388, 0.8409, 0.5246], ["Ca", 0.7166, 0.3744, 0.1421], ["Ti", 0.4527, 0.9565, 0.7565], ["O", 0.9996, 0.4938, 0.3375], ["O", 0.4118, 0.1945, 0.3918], ["Ti", 0.5876, 0.7476, 0.1264], ["N", 0.5964, 0.7236, 0.3016], ["O", 0.1402, 0.731, 0.3067], ["Ti", 0.2432, 0.4711, 0.9784], ["O", 0.8285, 0.9792, 0.1099], ["Ti", 0.5772, 0.531, 0.3459], ["N", 0.8678, 0.5722, 0.6268], ["Ti", 0.9026, 0.9913, 0.4614], ["O", 0.7885, 0.2, 0.1627], ["Ti", 0.1185, 0.4169, 0.2736], ["Ti", 0.6726, 0.2246, 0.8882], ["N", 0.1361, 0.1748, 0.7728], ["O", 0.1561, 0.2419, 0.5497], ["O", 0.0936, 0.2579, 0.3075], ["N", 0.8303, 0.9105, 0.7528], ["Ti", 0.107, 0.9009, 0.0304], ["Ti", 0.9942, 0.4154, 0.0051], ["O", 0.2203, 0.7524, 0.5654], ["O", 0.5384, 0.2347, 0.824], ["O", 0.4151, 0.8013, 0.7262], ["O", 0.9875, 0.2571, 0.0149], ["Ti", 0.7012, 0.0743, 0.1436], ["Ti", 0.0052, 0.2212, 0.4688], ["O", 0.785, 0.1848, 0.784], ["O", 0.7636, 0.0282, 0.5403], ["O", 0.1427, 0.3755, 0.8876], ["O", 0.3316, 0.5613, 0.1108], ["O", 0.5415, 0.2918, 0.1129], ["N", 0.4458, 0.5457, 0.414], ["O", 0.3697, 0.3473, 0.2346], ["Ti", 0.1522, 0.0872, 0.6382], ["Ca", 0.7631, 0.5658, 0.9503], ["O", 0.6519, 0.0956, 0.9918], ["O", 0.6653, 0.7995, 0.5613], ["Ca", 0.2651, 0.1498, 0.2578], ["Ti", 0.2819, 0.8895, 0.5204], ["Ca", 0.3268, 0.6591, 0.2953], ["N", 0.1159, 0.469, 0.1044], ["O", 0.5665, 0.5256, 0.165], ["O", 0.0266, 0.7149, 0.767], ["O", 0.8925, 0.313, 0.5286], ["O", 0.4042, 0.9966, 0.9094], ["O", 0.2161, 0.4905, 0.3679], ["Ca", 0.7351, 0.8893, 0.9457], ["Ti", 0.4464, 0.4276, 0.1202], ["Ca", 0.4796, 0.7059, 0.5365], ["Ti", 0.3532, 0.6978, 0.0141], ["O", 0.3979, 0.8448, 0.4291], ["N", 0.5054, 0.6836, 0.9606], ["O", 0.6128, 0.112, 0.2852], ["Ti", 0.7188, 0.7523, 0.393], ["N", 0.2386, 0.8294, 0.9716], ["N", 0.6224, 0.3585, 0.3489], ["O", 0.4057, 0.0573, 0.1585], ["O", 0.2573, 0.603, 0.8954], ["N", 0.3996, 0.7994, 0.1419], ["Ca", 0.344, 0.3715, 0.4651], ["Ca", 0.4273, 0.1808, 0.9855], ["Ca", 0.8377, 0.4778, 0.4376], ["Ti", 0.179, 0.344, 0.7004], ["N", 0.0007, 0.0831, 0.5617], ["O", 0.3847, 0.3946, 0.9668], ["O", 0.6852, 0.5913, 0.4699], ["O", 0.8471, 0.7064, 0.2976], ["N", 0.3188, 0.3746, 0.6773], ["O", 0.7116, 0.3727, 0.9335], ["Ca", 0.8358, 0.3579, 0.7211], ["Ca", 0.2151, 0.77, 0.7718], ["O", 0.9929, 0.8074, 0.0996], ["O", 0.5307, 0.6031, 0.6925], ["Ca", 0.1038, 0.6162, 0.4765], ["Ti", 0.9569, 0.841, 0.686], ["Ti", 0.7015, 0.5859, 0.648], ["Ti", 0.5173, 0.2485, 0.2858], ["Ti", 0.5496, 0.7208, 0.8068], ["Ti", 0.8684, 0.8604, 0.2202], ["O", 0.5544, 0.0178, 0.6473], ["O", 0.8815, 0.4824, 0.094]]}, "run_times": ["r²SCAN and HSE06 on the channel's crystal in our DFT code (4 atoms): 11 s on 16 vCPUs (Intel Xeon).", "melt, quench and vibrations of the glass with PET-MAD, 6 runs (110 atoms): 2,108 to 2,234 s each on 4 vCPUs (AMD EPYC).", "r²SCAN relaxation of the glass in our DFT code, 6 runs (110 atoms): 172 to 1,082 s each on 16 vCPUs (AMD EPYC, Intel Xeon).", "levels of the glass in our DFT code, once with HSE06 and twice with dielectric-dependent PBE0, 6 runs (110 atoms): 370 to 773 s each on 16 vCPUs (AMD EPYC, Intel Xeon).", "melt and quench of the insulator on the channel with PET-MAD, 10 runs (291 atoms): 683 to 1,849 s each on 16 vCPUs (AMD EPYC, Intel Xeon).", "r²SCAN relaxation of the stack in our DFT code, 10 runs (381 atoms): 472 to 1,217 s each on 16 vCPUs (AMD EPYC, Intel Xeon)."]}